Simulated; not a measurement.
{"formula": "NaZnSbS3", "space_group": "P2_1/m", "property": "orbital make-up of the electronic states", "method": {"name": "r²SCAN+rVV10, with Löwdin's projections of the states", "program": "our DFT code", "known_error": "In our tests on 61 crystals, our DFT code and VASP agreed within 0.05 eV on a centre and 1 point on a share nine times in ten, but another choice of orbitals often changes a share by 10 to 60% of itself, and typically moves a centre by 0.1 eV, or by 0.3 for an early metal's d and 0.7 for a metal's p."}, "notes": ["Our DFT code projects the states on free atoms' orbitals, made orthogonal by Löwdin's method, and our own script averages over energy, so counts and shares are approximate.", "A shell's centre is the mean energy of the middle 80% of its filled states, over all its element's atoms, and its marks are the means around their 10% and 90% points. Its count includes its share of the bonds, so a formally empty shell has one too.", "In our tests against measurement (in arXiv:1505.05245 and arXiv:2007.11150), r²SCAN put the d states of Zn and Cd 1.6 to 3.2 eV too high.", "Energies are from the valence-band top, and states are counted down to −17 eV. A shell may have gaps between its marks, so its centre is a mean and needn't be a level. Weight in a distant band can pull a mark far out, and the centre too.", "The shares of the highest filled and the lowest empty state are means over any states that are degenerate with them. Those within 0.3 eV can differ, since a flatter band nearby can outweigh that state.", "The rest of the states lies in shells that aren't named, such as most elements' outer s, or in no orbital, as between the atoms. Most metals' empty p shells aren't projected on, so their neighbours' counts and shares take in part of that weight.", "These states are calculated without spin–orbit coupling, which would split Sb 5p.", "The remaining notes are on the crystal's structure and ground state.", "The gap in r²SCAN+rVV10 is typically 20 to 30% too narrow, by our tests."], "values": {"filled_shells": {"Zn 3d": {"electrons_per_atom": 10.0, "centre_eV": -6.22, "lower_mark_eV": -6.5, "upper_mark_eV": -5.5}, "Sb 5s": {"electrons_per_atom": 1.9, "centre_eV": -7.91, "lower_mark_eV": -13.4, "upper_mark_eV": -0.7}, "Sb 5p": {"electrons_per_atom": 2.4, "centre_eV": null, "lower_mark_eV": null, "upper_mark_eV": -1.5}, "S 3p": {"electrons_per_atom": 4.9, "centre_eV": -2.33, "lower_mark_eV": -5.2, "upper_mark_eV": -0.7}}, "shares_within_0.3_eV_of_the_valence_band_top_percent": {"S 3p": 74, "Sb 5s": 13, "Sb 5p": 8, "Zn 3d": 1, "the rest": 3}, "shares_within_0.3_eV_of_the_conduction_band_bottom_percent": {"Sb 5p": 45, "S 3p": 23, "Sb 5s": 5, "the rest": 27}, "shares_of_the_highest_filled_state_percent": {"S 3p": 79, "Sb 5s": 13, "Sb 5p": 4, "Zn 3d": 1, "the rest": 2}, "shares_of_the_lowest_empty_state_percent": {"Sb 5p": 45, "S 3p": 21, "Sb 5s": 5, "the rest": 28}}, "structure": {"cell": {"a": 7.812, "b": 3.847, "c": 10.318, "beta": 98.09}, "sites": [["Na", "2e", 0.2537, 0.25, 0.2503], ["Zn", "2e", 0.6098, 0.25, 0.0888], ["Sb", "2e", 0.1487, 0.25, 0.6431], ["S", "2e", 0.5452, 0.25, 0.8582], ["S", "2e", 0.8396, 0.25, 0.5666], ["S", "2e", 0.8936, 0.25, 0.1874]], "relaxed_in": "r²SCAN+rVV10", "starting_structure": "a calculated one from the Alexandria database"}, "ground_state": {"method": "r²SCAN+rVV10", "program": "our DFT code", "energy_above_hull_meV_per_atom": 97, "magnetic_order": "none"}, "notes_on_the_results": {"notes": ["Part of Sb 5p lies far down, among the s bands, which pull its lower mark down to −12.1 eV, and can pull its centre too, which comes out at −4.27 eV, so neither is given as a value."]}, "run_times": {"this_property": ["Our DFT code, r²SCAN+rVV10 single point with density of states (12 atoms, 84 k-points, 630-point k-mesh for the density of states): 37 s on 16 vCPUs (Intel Xeon)."]}}